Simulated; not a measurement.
{"formula": "AuAsO4", "space_group": "C2/c", "property": "point defect", "of": {"defect": "O vacancy", "site": ["O", "8f", 0.1808, 0.0861, 0.7826]}, "method": {"name": "HSE06 supercell at one k-point, with the atoms held where r²SCAN left them after a search in PBEsol, and corrected for its size", "program": "VASP 6.6.1, with our DFT code for the band gap and the permittivities, and pydefect 0.10.1 for the correction", "known_error": "Seven anion vacancies' levels were 0.5 eV from measured ones on average."}, "notes": ["The remaining notes are on the crystal's structure and ground state.", "In our tests on compounds of Rh, Ir, Pd, Pt or Au with oxygen or a halogen, the gap in r²SCAN was typically 30 to 50% narrower than HSE06's, which may itself be too wide."], "caution": "Some of these results are doubtful; see the notes after them.", "structure": {"cell": {"a": 8.031, "b": 5.879, "c": 7.849, "beta": 96.33}, "sites": [["Au", "4c", 0.25, 0.25, 0], ["As", "4e", 0, 0.0658, 0.25], ["O", "8f", 0.0212, 0.2291, 0.0743], ["O", "8f", 0.1808, 0.0861, 0.7826]], "relaxed_in": "r²SCAN", "starting_structure": "a calculated one from the Materials Project"}, "values": {"host_band_gap_eV": 3.72, "stable_charges": [0, -1], "further_charges_may_be_stable": true, "transition_levels": [{"charges": "0/-1", "above_valence_band_eV": 3.16, "below_conduction_band_eV": 0.56}]}, "ground_state": {"method": "r²SCAN", "program": "our DFT code", "energy_above_hull_meV_per_atom": 0, "magnetic_order": "none"}, "notes_on_the_results": {"notes": ["Charges from +2 to −2 were calculated, in a supercell of 48 atoms whose images lie 9.8 Å apart. There, at one mean-value k-point, away from Γ, VASP relaxed 13 defect structures with PBEsol, and then, with r²SCAN, the best at each charge that the defect held. A relaxation stops, often at its first step in the second functional, once it is predicted to gain under 4 meV more in the first or 8 meV in the second, and that gain is counted. One that runs out of steps may have up to 50 meV left. The size correction (after Kumagai and Oba) uses a static permittivity of 5.1 to 6.9 by axis. Of two sites it is on the one that is lowest at a charge of +2, by 0.44 eV in PBEsol. Its other charges were started only there, and on another site its levels may differ.", "VASP then ran HSE06 on three of the defect's structures and on the perfect cell, with the atoms held. Those are the states that were stable in r²SCAN or might become so, and the hybrid hasn't tested any other charge. The valence-band top is the perfect cell's highest level, moved by r²SCAN's step from its k-point to the true top, and the gap of 3.7 eV is HSE06's by our DFT code. These values leave out spin–orbit coupling, which widens the ground state's gap by 0.02 eV.", "As the Fermi level rises through the gap, the defect's charge goes from 0 to −1. (0/−1) lies 3.16 eV above the valence-band top and 0.56 eV below the conduction-band bottom. No positive state was found to be stable in the gap (though the crossing (+1/0) lies only 0.01 eV inside the valence band).", "Counting from the valence-band top, the study from r²SCAN's energies, in the same gap, has (0/−1) at 3.12 eV.", "At a charge of 0, its nearest As (at first 1.70 Å away) moves about 0.35 Å inwards, and its nearest Au (at first 1.98 Å away) moves about 0.25 Å inwards. At a charge of −1, with one unpaired electron and 49% of the atoms' spin on one Au, its nearest As (at first 1.70 Å away) moves about 0.3 Å inwards, and its nearest Au (at first 1.98 Å away) moves about 0.25 Å inwards.", "The study in r²SCAN has these doubts, which the hybrid hasn't tested. At a charge of +2, the As that has lost its O may regain a fourth bond by sharing an anion from nearby. Two thirds of such vacancies relaxed to that form in our runs, but no starting structure had it, and this one may have missed it. Of eight that missed it and were repeated in a larger supercell, two reached it there, in zircon-type YVO₄ and ScVO₄, and their energies fell by 1.7 and 1.0 eV. So here the energy at +2 may be too high, and a level too low or missing.", "In the study in r²SCAN, the last electron at a charge of −1 is bound hardly more deeply, if at all, than one that traps itself in the perfect crystal, which gains 0.61 eV with its self-interaction avoided. So it may belong or pass to the host, and that charge may not be stable. HSE06 often makes so wide a gap too narrow, by a few tenths of an eV or, in the widest, by over 2 eV, so levels may lie further from one edge or both than is given, and one just inside the true gap may be missed."]}, "run_times": {"this_property": ["Our DFT code, r²SCAN single point (12 atoms, 48 k-points): 9 s on 4 vCPUs (AMD EPYC).", "Our DFT code, HSE06 single point with band energies (12 atoms, 48 k-points, bands at 3 k-points): 54 s on 16 vCPUs (AMD EPYC).", "Our DFT code, r²SCAN single point with band energies (12 atoms, 108 k-points, bands at 4 k-points): 12 s on 4 vCPUs (AMD EPYC).", "Our DFT code, r²SCAN DFPT Γ-point phonons, permittivity and Born charges with their ground state (12 atoms, 96 k-points, further k-points of its own for the field's response): 31 s on 16 vCPUs (AMD EPYC).", "pydefect, finite-size charge corrections, 15 runs: 2 to 3 s each on 4 vCPUs, summing to 32 s.", "Its runs, timed or not, include those on the perfect crystal, and the semilocal search for the defect's structures."]}}